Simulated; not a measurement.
{"formula": "Sc2MnZnC", "space_group": "P4/mmm", "property": "electric field gradients and quadrupole couplings", "method": {"name": "r²SCAN", "program": "dft", "known_error": "In our tests on 74 crystals, none a known magnet or with a U, 83 quadrupole couplings lay typically 10% from the measured ones, but small ones can be far off, and in four salts with nearly degenerate d orbitals Fe's Mössbauer splittings were mostly 1.6 to 3 times too large."}, "notes": ["The gradients are for atoms at rest. Vzz is the tensor's principal value of largest size. A coupling is the size of eQVzz/h, for the isotope's tabulated quadrupole moment Q (Stone, IAEA, INDC(NDS)-0833, 2021).", "The gradients are those of the magnetic state, whose order, uneven filling of the orbitals or slight distortion can give a site a gradient or an asymmetry that the structure's symmetry forbids. Where it makes a site's atoms differ, the largest is given. An NQR line leaves out the hyperfine field of that order, which would split it.", "The remaining notes are on the crystal's structure and ground state.", "r²SCAN can give a metal moments that are too large, or that the real one lacks, and can choose the wrong order."], "caution": "Some of these results are doubtful; see the notes after them.", "structure": {"cell": {"a": 4.517, "c": 3.896}, "sites": [["Sc", "2e", 0, 0.5, 0.5], ["Mn", "1a", 0, 0, 0], ["Zn", "1c", 0.5, 0.5, 0], ["C", "1b", 0, 0, 0.5]], "relaxed_in": "r²SCAN", "starting_structure": "a calculated one from the Open Quantum Materials Database"}, "values": {"sites": {"Sc": {"Vzz_1e21_V_per_m2": -8.86, "asymmetry": 0.13, "Vzz_axis": "at right angles to c (towards a neighbouring C)", "isotope": "45Sc", "quadrupole_coupling_size_MHz": 47.2, "highest_NQR_line_MHz": 10.1}, "Mn": {"Vzz_1e21_V_per_m2": -15.6, "asymmetry": 0.0, "isotope": "55Mn", "quadrupole_coupling_size_MHz": 124, "highest_NQR_line_MHz": 37.3}, "Zn": {"Vzz_1e21_V_per_m2": -0.91, "asymmetry": 0.0, "isotope": "67Zn", "quadrupole_coupling_size_MHz": 2.7, "highest_NQR_line_MHz": 0.809}, "C": {"Vzz_1e21_V_per_m2": -0.46, "asymmetry": 0.0}}}, "ground_state": {"method": "r²SCAN", "program": "dft", "energy_above_hull_meV_per_atom": 0, "magnetic_order": "antiferromagnetic"}, "notes_on_the_results": {"notes": ["Among the atoms of Sc, Vzz lies along 2 different directions.", "At Mn, Zn and C, a coarser mesh of k-points may change the gradient by up to a quarter, or by 0.04 × 10²¹ V/m² where it is small."]}, "run_times": {"this_property": ["r²SCAN single point with electric field gradients, 2 runs (10 atoms, spin-polarised): 17 s (1,152 k-points) and 29 s (2,366 k-points) on 16 vCPUs (AMD EPYC)."]}}